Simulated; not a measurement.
{"formula": "CuBSe2", "space_group": "I-42d", "property": "point defect", "of": {"defect": "interstitial H"}, "method": {"name": "HSE06 supercell at one k-point, with the atoms held where r²SCAN left them after a search in PBEsol, and corrected for its size", "program": "VASP 6.6.1, with our DFT code for the band gap and the permittivities, our DFT code for the step to the valence-band top, and pydefect 0.10.1 for the correction", "known_error": "Hydrogen's levels were 0.09 eV from measured ones on average in eight semiconductors. Any check of this hybrid's levels against measurement, here or in the notes, used r²SCAN's step from the supercell's highest filled level to the valence-band top. None was repeated with the hybrid's own step, which is used here. That step is calculated in our DFT code, and is taken to be the same in VASP."}, "notes": ["Charges from +1 to −1 were calculated, in a supercell of 48 atoms whose images lie 9.7 Å apart. There, at one mean-value k-point, away from Γ, VASP relaxed eleven defect structures with PBEsol, and then, with r²SCAN, the best at each charge that the defect held. A relaxation stops, often at its first step in the second functional, once it is predicted to gain under 4 meV more in the first or 8 meV in the second, and that gain is counted. One that runs out of steps may have up to 50 meV left. The size correction (after Kumagai and Oba) uses a static permittivity of 9.9.", "Only its likeliest places were calculated, so a lower one may have been missed. Only the nearest neighbours are listed, so longer bonds may be left out.", "The remaining notes are on the crystal's structure and ground state.", "r²SCAN puts Cu's and Ag's filled d levels too high, so such a compound's gap is typically 0.6 to 1.1 eV too narrow, and can close."], "values": {"host_band_gap_eV": 2.39, "stable_charges": [1, -1], "transition_levels": [{"charges": "+1/-1", "above_valence_band_eV": 0.45, "below_conduction_band_eV": 1.94}]}, "structure": {"cell": {"a": 5.287, "c": 9.67}, "sites": [["Cu", "4a", 0, 0, 0], ["B", "4b", 0, 0, 0.5], ["Se", "8d", 0.2963, 0.25, 0.125]], "relaxed_in": "r²SCAN", "starting_structure": "a calculated one from the Materials Project"}, "ground_state": {"method": "r²SCAN", "program": "our DFT code", "energy_above_hull_meV_per_atom": 42, "magnetic_order": "none"}, "notes_on_the_results": {"notes": ["VASP then ran HSE06 on three of the defect's structures and on the perfect cell, with the atoms held. Those are the states that were stable in r²SCAN or might become so, and the hybrid hasn't tested any other charge. The valence-band top is the perfect cell's highest level, moved by HSE06's own step from its k-point to the true top, and the gap of 2.4 eV is HSE06's by our DFT code. The step from the perfect cell's highest filled level to the valence-band top is 0.47 eV, by two HSE06 runs in our DFT code on r²SCAN's structures: the perfect supercell at its one k-point, and the crystal's own cell on a k-mesh. Having only one k-point shifts that level, usually downwards through the exact exchange, and counting the step from it cancels that error.", "As the Fermi level rises through the gap, the defect's charge goes from +1 to −1. (+1/−1) lies 0.45 eV above the valence-band top and 1.94 eV below the conduction-band bottom. It takes more than one electron at once (negative U), and there the charge 0 lies 0.20 eV higher.", "Counting from the valence-band top, the study from r²SCAN's energies, in the same gap, has (+1/−1) at 0.52 eV.", "At a charge of +1, it has 1 Se at 1.55 Å and 1 Cu at 1.75 Å. At a charge of −1, it has 1 B at 1.18 Å, and one B atom has moved 1.0 Å towards it."]}, "run_times": {"this_property": ["Our DFT code, r²SCAN single point (8 atoms, 75 k-points): 4 s on 4 vCPUs (AMD EPYC).", "Our DFT code, HSE06 single point with band energies (8 atoms, 75 k-points, bands at 2 k-points): 17 s on 16 vCPUs (AMD EPYC).", "Our DFT code, r²SCAN single point with band energies (8 atoms, 147 k-points, bands at 4 k-points): 13 s on 4 vCPUs (AMD EPYC).", "Our DFT code, r²SCAN DFPT Γ-point phonons, permittivity and Born charges with their ground state (8 atoms, 5×5×5 k-mesh, 5×5×5 k-mesh for the density and further k-points of its own for the field's response): 31 s on 16 vCPUs (Intel Xeon).", "pydefect, finite-size charge corrections, 13 runs: 2 s each on 4 vCPUs (Intel Xeon), summing to 26 s.", "Our DFT code, HSE06 single point of the perfect supercell for the step to the valence-band top (48 atoms, 1 k-point): 12 s on 16 vCPUs (Intel Xeon).", "Our DFT code, HSE06 single point with band edges for the step to the valence-band top (8 atoms, 180 k-points): 16 s on 16 vCPUs (Intel Xeon).", "Its runs, timed or not, include those on the perfect crystal, and the semilocal search for the defect's structures."]}}